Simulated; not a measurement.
{"series": "O K edges: oxygen vacancies in amorphous In–Ga–Zn oxide (In:Ga:Zn = 1:3:6)", "what_changes": "the site", "about": "These values are gathered from the members' own records, and the series may have further members that aren't given here. A pair of members is compared in the methods that have both. The methods disagree on it if two put it in opposite orders, each by more than any stated margin, and it's otherwise too close to tell if one is within that margin. Signs are counted likewise. A percentage is null where the mean size is within the margin. Agreement between methods doesn't show that they're right.", "quantities": [{"quantity": "the edge of the most changed O within 4 Å at charge 0, in eV", "methods_and_checks": ["Plane-wave PAW DFT in VASP 6.6.1, with the potentials In_d, Ga_d_GW, Zn, O and H, at 450 eV, in a periodic amorphous cell of about 72 metal atoms, made self-consistent at the one k-point (¼, ¼, ¼). Each run begins with a rough one in PBEsol, which in a charged cell gives a BRMIX warning, as it starts from neutral atoms. Every run is a single point at a structure that r²SCAN relaxed in our DFT code, in a cell that a learned potential had quenched. A defect's structure is a minimum from a search about one site. It needn't be the lowest there, nor its charge the stable one. Its O are matched to the perfect film's by the least movement, which also names any vacant site, and a distance from the defect is from the nearest of that site and its H. The O K edge is the absorption of X-rays by one O's 1s electron, in the dipole approximation, as the mean of three polarisations. The cell is made self-consistent, without spin, with a whole 1s electron or half of one taken from that O and from the cell, in the meta-GGA r²SCAN or LAK. With that density held, the empty levels are found at four special k-points. A line's energy is its level, plus the cost in total energy of the whole hole in the same functional, plus one constant for each method, which puts crystalline ZnO's highest peak at 537.6 eV, the median of seven published spectra, which span 1.1 eV. Lines are Gaussians, 1 eV wide at half height, and there are no vibrations or excitations of a second electron. Everything is for 528 to 548 eV. The edge is where the cross-section first reaches 0.25 Mb, the mean energy is weighted by it, and a peak is a maximum that stands out by 3% of the highest. An initial-state shift is the depth of r²SCAN's 1s level with no hole, less the mean in the perfect cell. For that, the levels of the half of the atoms that lie furthest from the defect are aligned with the perfect cell's. The O is the hydroxyl's, or at a vacancy the one within 4 Å whose level the vacancy changes most, up or down. It's compared with the O at the same site of the perfect film. A film's spectrum would be the mean over all its O. In, Ga and Zn count as bonded to O within 2.65, 2.35 and 2.5 Å, and to H within 2.45, 2.2 and 2.25, and H to O within 1.3. At three sites in r²SCAN with a whole hole, a 3×3×3 mesh in place of the four k-points changed the cross-section by 1% on average, and moved the edge and peaks by at most 0.1 eV, though a faint peak can come or go. No larger cell was tried, and no second code has repeated a spectrum. Six measured peaks of crystalline β-Ga₂O₃, In₂O₃ and Mg(OH)₂ were compared with our nearest ones. On the scale that we had fixed beforehand, from the highest peaks of ZnO and MgO, r²SCAN's with a whole hole were 1.0 eV off on average, or 30% of the peaks' spacing, which misses our bar of 15%. That matched different peaks of MgO, so after seeing the spectra we set the scale here on ZnO alone. On it the miss is 0.5 eV (15%) with a whole hole in either functional, which is no fresh test. Half a hole does as well on the oxides, but gives no separate first peak in the hydroxide. The heights weren't checked, and we found no measured spectrum of a film like these or of a defect."], "members": [{"member": "cell 1, site 138, O 79 (Zn4)", "r²SCAN, whole hole": 532.02, "r²SCAN, half a hole": 531.87, "LAK, whole hole": 531.89}, {"member": "cell 1, site 139, O 145 (Zn3)", "r²SCAN, whole hole": 531.22, "r²SCAN, half a hole": 531.09, "LAK, whole hole": 531.08}, {"member": "cell 1, site 88, O 93 (Ga2Zn2)", "r²SCAN, whole hole": 532.98, "r²SCAN, half a hole": 533.02, "LAK, whole hole": 532.95}, {"member": "cell 1, site 99, O 96 (GaZn3)", "r²SCAN, whole hole": 532.16, "r²SCAN, half a hole": 531.89}, {"member": "cell 2, site 124, O 92 (Ga2Zn)", "r²SCAN, whole hole": 532.36, "r²SCAN, half a hole": 532.26, "LAK, whole hole": 532.28}, {"member": "cell 2, site 127, O 75 (GaZn3)", "r²SCAN, whole hole": 532.33, "r²SCAN, half a hole": 532.19, "LAK, whole hole": 532.28}, {"r²SCAN, whole hole": 532.48, "r²SCAN, half a hole": 532.41, "LAK, whole hole": 532.33}, {"member": "cell 2, site 80, O 77 (InZn2)", "r²SCAN, whole hole": 530.97, "r²SCAN, half a hole": 530.58, "LAK, whole hole": 531.09}, {"r²SCAN, whole hole": 531.4, "LAK, whole hole": 531.2}, {"r²SCAN, whole hole": 532.11, "LAK, whole hole": 531.96}, {"r²SCAN, whole hole": 532.02, "r²SCAN, half a hole": 531.91, "LAK, whole hole": 531.93}, {"member": "cell 3, site 132, O 122 (Ga2Zn)", "note": "Its form leaves a lasting rearrangement of the film.", "r²SCAN, whole hole": 532.71, "r²SCAN, half a hole": 532.68, "LAK, whole hole": 532.63}, {"member": "cell 4, site 107, O 130 (InZn3)", "note": "Its form leaves a lasting rearrangement of the film.", "r²SCAN, whole hole": 531.58, "r²SCAN, half a hole": 531.36, "LAK, whole hole": 531.47}, {"member": "cell 4, site 108, O 97 (InZn2)", "note": "Its form lies over another that a wider search found at its site.", "r²SCAN, whole hole": 530.66, "r²SCAN, half a hole": 530.51, "LAK, whole hole": 530.56}, {"member": "cell 4, site 108, from a later search, O 126 (InGaZn)", "r²SCAN, whole hole": 531.41, "r²SCAN, half a hole": 531.17, "LAK, whole hole": 531.32}, {"member": "cell 4, site 70, O 108 (Ga2Zn)", "note": "Its form leaves a lasting rearrangement of the film.", "LAK, whole hole": 532.3}, {"member": "cell 4, site 91, O 89 (InGaZn2)", "note": "Its form is shallow in r²SCAN, and may ionise in a larger cell.", "r²SCAN, whole hole": 532.14, "r²SCAN, half a hole": 531.87}, {"note": "Its form is shallow in r²SCAN, and may ionise in a larger cell.", "r²SCAN, whole hole": 531.5, "r²SCAN, half a hole": 531.3, "LAK, whole hole": 531.39}, {"r²SCAN, whole hole": 531.57, "r²SCAN, half a hole": 531.36, "LAK, whole hole": 531.49}, {"member": "cell 5, site 107, O 122 (GaZn2)", "r²SCAN, half a hole": 532.59, "LAK, whole hole": 532.4}, {"member": "cell 5, site 132, O 82 (InGaZn2)", "r²SCAN, whole hole": 531.46, "r²SCAN, half a hole": 531.22, "LAK, whole hole": 531.41}, {"member": "cell 6, site 124, O 99 (InGaZn2)", "r²SCAN, whole hole": 532.24, "r²SCAN, half a hole": 532.1, "LAK, whole hole": 532.18}, {"member": "cell 6, site 73, O 97 (GaZn2)", "r²SCAN, whole hole": 531.84, "LAK, whole hole": 531.77}, {"note": "Its form is shallow in r²SCAN, and may ionise in a larger cell.", "r²SCAN, whole hole": 531.07, "r²SCAN, half a hole": 530.63, "LAK, whole hole": 531.01}, {"member": "cell 7, site 102, O 82 (Zn4)", "r²SCAN, whole hole": 531.54, "r²SCAN, half a hole": 531.35, "LAK, whole hole": 531.37}, {"r²SCAN, whole hole": 531.85, "r²SCAN, half a hole": 531.58, "LAK, whole hole": 531.73}, {"member": "cell 7, site 73, O 135 (GaZn3)", "r²SCAN, whole hole": 532.21, "r²SCAN, half a hole": 531.95, "LAK, whole hole": 532.12}, {"member": "cell 7, site 91, O 111 (GaZn3)", "r²SCAN, half a hole": 531.87, "LAK, whole hole": 531.84}, {"r²SCAN, half a hole": 531.81, "LAK, whole hole": 531.83}, {"note": "Its form leaves a lasting rearrangement of the film.", "r²SCAN, whole hole": 531.62, "r²SCAN, half a hole": 531.44, "LAK, whole hole": 531.5}, {"member": "cell 8, site 132, O 97 (InGaZn2)", "r²SCAN, whole hole": 532.56, "r²SCAN, half a hole": 532.43}, {"member": "cell 8, site 78, O 83 (GaZn3)", "r²SCAN, half a hole": 531.78, "LAK, whole hole": 531.97}]}, {"quantity": "the mean energy of the most changed O within 4 Å at charge 0, in eV", "methods_and_checks": ["Plane-wave PAW DFT in VASP 6.6.1, with the potentials In_d, Ga_d_GW, Zn, O and H, at 450 eV, in a periodic amorphous cell of about 72 metal atoms, made self-consistent at the one k-point (¼, ¼, ¼). Each run begins with a rough one in PBEsol, which in a charged cell gives a BRMIX warning, as it starts from neutral atoms. Every run is a single point at a structure that r²SCAN relaxed in our DFT code, in a cell that a learned potential had quenched. A defect's structure is a minimum from a search about one site. It needn't be the lowest there, nor its charge the stable one. Its O are matched to the perfect film's by the least movement, which also names any vacant site, and a distance from the defect is from the nearest of that site and its H. The O K edge is the absorption of X-rays by one O's 1s electron, in the dipole approximation, as the mean of three polarisations. The cell is made self-consistent, without spin, with a whole 1s electron or half of one taken from that O and from the cell, in the meta-GGA r²SCAN or LAK. With that density held, the empty levels are found at four special k-points. A line's energy is its level, plus the cost in total energy of the whole hole in the same functional, plus one constant for each method, which puts crystalline ZnO's highest peak at 537.6 eV, the median of seven published spectra, which span 1.1 eV. Lines are Gaussians, 1 eV wide at half height, and there are no vibrations or excitations of a second electron. Everything is for 528 to 548 eV. The edge is where the cross-section first reaches 0.25 Mb, the mean energy is weighted by it, and a peak is a maximum that stands out by 3% of the highest. An initial-state shift is the depth of r²SCAN's 1s level with no hole, less the mean in the perfect cell. For that, the levels of the half of the atoms that lie furthest from the defect are aligned with the perfect cell's. The O is the hydroxyl's, or at a vacancy the one within 4 Å whose level the vacancy changes most, up or down. It's compared with the O at the same site of the perfect film. A film's spectrum would be the mean over all its O. In, Ga and Zn count as bonded to O within 2.65, 2.35 and 2.5 Å, and to H within 2.45, 2.2 and 2.25, and H to O within 1.3. At three sites in r²SCAN with a whole hole, a 3×3×3 mesh in place of the four k-points changed the cross-section by 1% on average, and moved the edge and peaks by at most 0.1 eV, though a faint peak can come or go. No larger cell was tried, and no second code has repeated a spectrum. Six measured peaks of crystalline β-Ga₂O₃, In₂O₃ and Mg(OH)₂ were compared with our nearest ones. On the scale that we had fixed beforehand, from the highest peaks of ZnO and MgO, r²SCAN's with a whole hole were 1.0 eV off on average, or 30% of the peaks' spacing, which misses our bar of 15%. That matched different peaks of MgO, so after seeing the spectra we set the scale here on ZnO alone. On it the miss is 0.5 eV (15%) with a whole hole in either functional, which is no fresh test. Half a hole does as well on the oxides, but gives no separate first peak in the hydroxide. The heights weren't checked, and we found no measured spectrum of a film like these or of a defect."], "members": [{"member": "cell 1, site 138, O 79 (Zn4)", "r²SCAN, half a hole": 538.84, "LAK, whole hole": 538.49}, {"member": "cell 1, site 139, O 145 (Zn3)", "r²SCAN, whole hole": 538.42, "r²SCAN, half a hole": 538.54}, {"member": "cell 1, site 88, O 93 (Ga2Zn2)", "r²SCAN, whole hole": 538.56, "LAK, whole hole": 538.52}, {"member": "cell 1, site 99, O 96 (GaZn3)", "r²SCAN, whole hole": 538.52, "r²SCAN, half a hole": 538.75, "LAK, whole hole": 538.47}, {"member": "cell 2, site 124, O 92 (Ga2Zn)", "r²SCAN, whole hole": 538.46, "r²SCAN, half a hole": 538.75, "LAK, whole hole": 538.42}, {"member": "cell 2, site 127, O 75 (GaZn3)", "r²SCAN, whole hole": 538.89, "r²SCAN, half a hole": 539.1, "LAK, whole hole": 538.86}, {"r²SCAN, whole hole": 539.1, "r²SCAN, half a hole": 539.34, "LAK, whole hole": 539.03}, {"member": "cell 2, site 80, O 77 (InZn2)", "r²SCAN, whole hole": 538.43, "r²SCAN, half a hole": 538.5, "LAK, whole hole": 538.38}, {"r²SCAN, whole hole": 538.44, "LAK, whole hole": 538.37}, {"r²SCAN, half a hole": 538.86, "LAK, whole hole": 538.56}, {"r²SCAN, half a hole": 538.83}, {"member": "cell 3, site 132, O 122 (Ga2Zn)", "note": "Its form leaves a lasting rearrangement of the film.", "r²SCAN, whole hole": 538.77, "r²SCAN, half a hole": 539.16, "LAK, whole hole": 538.72}, {"member": "cell 4, site 107, O 130 (InZn3)", "note": "Its form leaves a lasting rearrangement of the film.", "r²SCAN, whole hole": 538.42, "r²SCAN, half a hole": 538.58, "LAK, whole hole": 538.36}, {"member": "cell 4, site 108, O 97 (InZn2)", "note": "Its form lies over another that a wider search found at its site.", "r²SCAN, half a hole": 538.69, "LAK, whole hole": 538.62}, {"member": "cell 4, site 108, from a later search, O 126 (InGaZn)", "r²SCAN, half a hole": 538.54, "LAK, whole hole": 538.48}, {"member": "cell 4, site 70, O 108 (Ga2Zn)", "note": "Its form leaves a lasting rearrangement of the film.", "r²SCAN, whole hole": 538.79, "r²SCAN, half a hole": 539.21, "LAK, whole hole": 538.77}, {"member": "cell 4, site 91, O 89 (InGaZn2)", "note": "Its form is shallow in r²SCAN, and may ionise in a larger cell.", "r²SCAN, whole hole": 538.72, "r²SCAN, half a hole": 538.9, "LAK, whole hole": 538.68}, {"note": "Its form is shallow in r²SCAN, and may ionise in a larger cell.", "r²SCAN, whole hole": 538.51, "r²SCAN, half a hole": 538.59, "LAK, whole hole": 538.48}, {"r²SCAN, whole hole": 538.46, "LAK, whole hole": 538.43}, {"member": "cell 5, site 107, O 122 (GaZn2)", "r²SCAN, whole hole": 538.47, "r²SCAN, half a hole": 538.84, "LAK, whole hole": 538.37}, {"member": "cell 5, site 132, O 82 (InGaZn2)", "r²SCAN, whole hole": 538.52, "LAK, whole hole": 538.49}, {"member": "cell 6, site 124, O 99 (InGaZn2)", "r²SCAN, whole hole": 538.55, "r²SCAN, half a hole": 538.81, "LAK, whole hole": 538.52}, {"member": "cell 6, site 73, O 97 (GaZn2)", "r²SCAN, whole hole": 538.59, "r²SCAN, half a hole": 538.85, "LAK, whole hole": 538.55}, {"note": "Its form is shallow in r²SCAN, and may ionise in a larger cell.", "r²SCAN, whole hole": 538.16, "r²SCAN, half a hole": 538.17, "LAK, whole hole": 538.11}, {"member": "cell 7, site 102, O 82 (Zn4)", "r²SCAN, half a hole": 538.71, "LAK, whole hole": 538.5}, {"r²SCAN, half a hole": 538.67, "LAK, whole hole": 538.48}, {"member": "cell 7, site 73, O 135 (GaZn3)", "r²SCAN, whole hole": 538.44, "r²SCAN, half a hole": 538.73, "LAK, whole hole": 538.4}, {"member": "cell 7, site 91, O 111 (GaZn3)", "r²SCAN, whole hole": 539.28, "r²SCAN, half a hole": 539.53, "LAK, whole hole": 539.24}, {"r²SCAN, half a hole": 539.06, "LAK, whole hole": 538.75}, {"note": "Its form leaves a lasting rearrangement of the film.", "r²SCAN, whole hole": 538.45, "r²SCAN, half a hole": 538.59, "LAK, whole hole": 538.36}, {"member": "cell 8, site 132, O 97 (InGaZn2)", "r²SCAN, whole hole": 538.75, "LAK, whole hole": 538.72}, {"member": "cell 8, site 78, O 83 (GaZn3)", "r²SCAN, whole hole": 538.91, "r²SCAN, half a hole": 539.18, "LAK, whole hole": 538.85}]}, {"quantity": "the change from the perfect film in the edge of the most changed O within 4 Å at charge 0, in eV", "methods_and_checks": ["Plane-wave PAW DFT in VASP 6.6.1, with the potentials In_d, Ga_d_GW, Zn, O and H, at 450 eV, in a periodic amorphous cell of about 72 metal atoms, made self-consistent at the one k-point (¼, ¼, ¼). Each run begins with a rough one in PBEsol, which in a charged cell gives a BRMIX warning, as it starts from neutral atoms. Every run is a single point at a structure that r²SCAN relaxed in our DFT code, in a cell that a learned potential had quenched. A defect's structure is a minimum from a search about one site. It needn't be the lowest there, nor its charge the stable one. Its O are matched to the perfect film's by the least movement, which also names any vacant site, and a distance from the defect is from the nearest of that site and its H. The O K edge is the absorption of X-rays by one O's 1s electron, in the dipole approximation, as the mean of three polarisations. The cell is made self-consistent, without spin, with a whole 1s electron or half of one taken from that O and from the cell, in the meta-GGA r²SCAN or LAK. With that density held, the empty levels are found at four special k-points. A line's energy is its level, plus the cost in total energy of the whole hole in the same functional, plus one constant for each method, which puts crystalline ZnO's highest peak at 537.6 eV, the median of seven published spectra, which span 1.1 eV. Lines are Gaussians, 1 eV wide at half height, and there are no vibrations or excitations of a second electron. Everything is for 528 to 548 eV. The edge is where the cross-section first reaches 0.25 Mb, the mean energy is weighted by it, and a peak is a maximum that stands out by 3% of the highest. An initial-state shift is the depth of r²SCAN's 1s level with no hole, less the mean in the perfect cell. For that, the levels of the half of the atoms that lie furthest from the defect are aligned with the perfect cell's. The O is the hydroxyl's, or at a vacancy the one within 4 Å whose level the vacancy changes most, up or down. It's compared with the O at the same site of the perfect film. A film's spectrum would be the mean over all its O. In, Ga and Zn count as bonded to O within 2.65, 2.35 and 2.5 Å, and to H within 2.45, 2.2 and 2.25, and H to O within 1.3. At three sites in r²SCAN with a whole hole, a 3×3×3 mesh in place of the four k-points changed the cross-section by 1% on average, and moved the edge and peaks by at most 0.1 eV, though a faint peak can come or go. No larger cell was tried, and no second code has repeated a spectrum. Six measured peaks of crystalline β-Ga₂O₃, In₂O₃ and Mg(OH)₂ were compared with our nearest ones. On the scale that we had fixed beforehand, from the highest peaks of ZnO and MgO, r²SCAN's with a whole hole were 1.0 eV off on average, or 30% of the peaks' spacing, which misses our bar of 15%. That matched different peaks of MgO, so after seeing the spectra we set the scale here on ZnO alone. On it the miss is 0.5 eV (15%) with a whole hole in either functional, which is no fresh test. Half a hole does as well on the oxides, but gives no separate first peak in the hydroxide. The heights weren't checked, and we found no measured spectrum of a film like these or of a defect."], "members": [{"member": "cell 1, site 138, O 79 (Zn4)", "r²SCAN, whole hole": 0.02, "r²SCAN, half a hole": 0.04, "LAK, whole hole": 0.01}, {"member": "cell 1, site 139, O 145 (Zn3)", "r²SCAN, whole hole": -0.44, "r²SCAN, half a hole": -0.44, "LAK, whole hole": -0.41}, {"member": "cell 1, site 88, O 93 (Ga2Zn2)", "r²SCAN, half a hole": -0.03}, {"member": "cell 1, site 99, O 96 (GaZn3)", "r²SCAN, whole hole": -0.4, "r²SCAN, half a hole": -0.64, "LAK, whole hole": -0.38}, {"member": "cell 2, site 124, O 92 (Ga2Zn)", "r²SCAN, whole hole": 0.29, "r²SCAN, half a hole": 0.06, "LAK, whole hole": 0.39}, {"member": "cell 2, site 127, O 75 (GaZn3)", "r²SCAN, whole hole": -0.35, "r²SCAN, half a hole": -0.44, "LAK, whole hole": -0.34}, {"r²SCAN, whole hole": -0.34, "r²SCAN, half a hole": -0.38, "LAK, whole hole": -0.29}, {"member": "cell 2, site 80, O 77 (InZn2)", "r²SCAN, whole hole": -0.49, "r²SCAN, half a hole": -0.64, "LAK, whole hole": -0.38}, {"r²SCAN, whole hole": -0.82, "r²SCAN, half a hole": -0.77, "LAK, whole hole": -0.9}, {"r²SCAN, whole hole": -0.23, "r²SCAN, half a hole": -0.34, "LAK, whole hole": -0.22}, {"r²SCAN, whole hole": -0.26, "LAK, whole hole": -0.23}, {"member": "cell 3, site 132, O 122 (Ga2Zn)", "note": "Its form leaves a lasting rearrangement of the film.", "r²SCAN, whole hole": -0.5, "r²SCAN, half a hole": -0.6, "LAK, whole hole": -0.53}, {"member": "cell 4, site 107, O 130 (InZn3)", "note": "Its form leaves a lasting rearrangement of the film.", "r²SCAN, whole hole": -0.67, "r²SCAN, half a hole": -0.87, "LAK, whole hole": -0.65}, {"member": "cell 4, site 108, O 97 (InZn2)", "note": "Its form lies over another that a wider search found at its site.", "r²SCAN, whole hole": -0.4, "r²SCAN, half a hole": -0.37, "LAK, whole hole": -0.42}, {"member": "cell 4, site 108, from a later search, O 126 (InGaZn)", "r²SCAN, whole hole": -0.28, "r²SCAN, half a hole": -0.45, "LAK, whole hole": -0.27}, {"member": "cell 4, site 70, O 108 (Ga2Zn)", "note": "Its form leaves a lasting rearrangement of the film.", "r²SCAN, whole hole": -0.71, "r²SCAN, half a hole": -0.75, "LAK, whole hole": -0.67}, {"member": "cell 4, site 91, O 89 (InGaZn2)", "note": "Its form is shallow in r²SCAN, and may ionise in a larger cell.", "r²SCAN, half a hole": -0.42, "LAK, whole hole": -0.31}, {"note": "Its form is shallow in r²SCAN, and may ionise in a larger cell.", "r²SCAN, whole hole": -0.66, "r²SCAN, half a hole": -0.69, "LAK, whole hole": -0.69}, {"r²SCAN, whole hole": 0.03, "r²SCAN, half a hole": -0.02, "LAK, whole hole": 0.02}, {"member": "cell 5, site 107, O 122 (GaZn2)", "r²SCAN, whole hole": -0.09, "r²SCAN, half a hole": -0.08, "LAK, whole hole": -0.07}, {"member": "cell 5, site 132, O 82 (InGaZn2)", "r²SCAN, whole hole": -0.25, "LAK, whole hole": -0.23}, {"member": "cell 6, site 124, O 99 (InGaZn2)"}, {"member": "cell 6, site 73, O 97 (GaZn2)", "r²SCAN, half a hole": -0.54, "LAK, whole hole": -0.35}, {"note": "Its form is shallow in r²SCAN, and may ionise in a larger cell.", "r²SCAN, whole hole": -0.85, "r²SCAN, half a hole": -1.12, "LAK, whole hole": -0.88}, {"member": "cell 7, site 102, O 82 (Zn4)", "LAK, whole hole": -0.2}, {"r²SCAN, whole hole": -0.07}, {"member": "cell 7, site 73, O 135 (GaZn3)", "r²SCAN, half a hole": -0.42}, {"member": "cell 7, site 91, O 111 (GaZn3)", "r²SCAN, half a hole": -0.2}, {"r²SCAN, whole hole": -0.4, "r²SCAN, half a hole": -0.54, "LAK, whole hole": -0.4}, {"note": "Its form leaves a lasting rearrangement of the film.", "r²SCAN, whole hole": -0.29, "r²SCAN, half a hole": -0.38, "LAK, whole hole": -0.27}, {"member": "cell 8, site 132, O 97 (InGaZn2)", "r²SCAN, whole hole": -0.11, "r²SCAN, half a hole": -0.2, "LAK, whole hole": -0.1}, {"member": "cell 8, site 78, O 83 (GaZn3)", "r²SCAN, whole hole": -0.1, "r²SCAN, half a hole": -0.39, "LAK, whole hole": -0.08}]}, {"quantity": "the change from the perfect film in the mean energy of the most changed O within 4 Å at charge 0, in eV", "methods_and_checks": ["Plane-wave PAW DFT in VASP 6.6.1, with the potentials In_d, Ga_d_GW, Zn, O and H, at 450 eV, in a periodic amorphous cell of about 72 metal atoms, made self-consistent at the one k-point (¼, ¼, ¼). Each run begins with a rough one in PBEsol, which in a charged cell gives a BRMIX warning, as it starts from neutral atoms. Every run is a single point at a structure that r²SCAN relaxed in our DFT code, in a cell that a learned potential had quenched. A defect's structure is a minimum from a search about one site. It needn't be the lowest there, nor its charge the stable one. Its O are matched to the perfect film's by the least movement, which also names any vacant site, and a distance from the defect is from the nearest of that site and its H. The O K edge is the absorption of X-rays by one O's 1s electron, in the dipole approximation, as the mean of three polarisations. The cell is made self-consistent, without spin, with a whole 1s electron or half of one taken from that O and from the cell, in the meta-GGA r²SCAN or LAK. With that density held, the empty levels are found at four special k-points. A line's energy is its level, plus the cost in total energy of the whole hole in the same functional, plus one constant for each method, which puts crystalline ZnO's highest peak at 537.6 eV, the median of seven published spectra, which span 1.1 eV. Lines are Gaussians, 1 eV wide at half height, and there are no vibrations or excitations of a second electron. Everything is for 528 to 548 eV. The edge is where the cross-section first reaches 0.25 Mb, the mean energy is weighted by it, and a peak is a maximum that stands out by 3% of the highest. An initial-state shift is the depth of r²SCAN's 1s level with no hole, less the mean in the perfect cell. For that, the levels of the half of the atoms that lie furthest from the defect are aligned with the perfect cell's. The O is the hydroxyl's, or at a vacancy the one within 4 Å whose level the vacancy changes most, up or down. It's compared with the O at the same site of the perfect film. A film's spectrum would be the mean over all its O. In, Ga and Zn count as bonded to O within 2.65, 2.35 and 2.5 Å, and to H within 2.45, 2.2 and 2.25, and H to O within 1.3. At three sites in r²SCAN with a whole hole, a 3×3×3 mesh in place of the four k-points changed the cross-section by 1% on average, and moved the edge and peaks by at most 0.1 eV, though a faint peak can come or go. No larger cell was tried, and no second code has repeated a spectrum. Six measured peaks of crystalline β-Ga₂O₃, In₂O₃ and Mg(OH)₂ were compared with our nearest ones. On the scale that we had fixed beforehand, from the highest peaks of ZnO and MgO, r²SCAN's with a whole hole were 1.0 eV off on average, or 30% of the peaks' spacing, which misses our bar of 15%. That matched different peaks of MgO, so after seeing the spectra we set the scale here on ZnO alone. On it the miss is 0.5 eV (15%) with a whole hole in either functional, which is no fresh test. Half a hole does as well on the oxides, but gives no separate first peak in the hydroxide. The heights weren't checked, and we found no measured spectrum of a film like these or of a defect."], "members": [{"member": "cell 1, site 138, O 79 (Zn4)", "r²SCAN, whole hole": 0.14, "LAK, whole hole": 0.14}, {"member": "cell 1, site 139, O 145 (Zn3)", "r²SCAN, whole hole": -0.03, "r²SCAN, half a hole": -0.14, "LAK, whole hole": -0.03}, {"member": "cell 1, site 88, O 93 (Ga2Zn2)", "r²SCAN, whole hole": -0.04, "r²SCAN, half a hole": -0.07, "LAK, whole hole": -0.03}, {"member": "cell 1, site 99, O 96 (GaZn3)", "r²SCAN, whole hole": 0.01, "r²SCAN, half a hole": -0.11, "LAK, whole hole": 0.01}, {"member": "cell 2, site 124, O 92 (Ga2Zn)", "r²SCAN, whole hole": -0.23, "r²SCAN, half a hole": -0.27, "LAK, whole hole": -0.22}, {"member": "cell 2, site 127, O 75 (GaZn3)", "r²SCAN, whole hole": 0.05, "r²SCAN, half a hole": -0.04, "LAK, whole hole": 0.06}, {"r²SCAN, whole hole": 0.05, "r²SCAN, half a hole": -0.07, "LAK, whole hole": 0.03}, {"member": "cell 2, site 80, O 77 (InZn2)", "r²SCAN, whole hole": 0.25, "LAK, whole hole": 0.26}, {"r²SCAN, whole hole": -0.22, "LAK, whole hole": -0.24}, {"r²SCAN, whole hole": -0.11, "r²SCAN, half a hole": -0.24, "LAK, whole hole": -0.11}, {"r²SCAN, whole hole": -0.08, "LAK, whole hole": -0.06}, {"member": "cell 3, site 132, O 122 (Ga2Zn)", "note": "Its form leaves a lasting rearrangement of the film.", "r²SCAN, whole hole": 0.02, "r²SCAN, half a hole": 0.0, "LAK, whole hole": -0.01}, {"member": "cell 4, site 107, O 130 (InZn3)", "note": "Its form leaves a lasting rearrangement of the film.", "r²SCAN, whole hole": -0.04, "r²SCAN, half a hole": -0.11, "LAK, whole hole": -0.03}, {"member": "cell 4, site 108, O 97 (InZn2)", "note": "Its form lies over another that a wider search found at its site.", "r²SCAN, whole hole": -0.24, "r²SCAN, half a hole": -0.34, "LAK, whole hole": -0.22}, {"member": "cell 4, site 108, from a later search, O 126 (InGaZn)", "r²SCAN, whole hole": -0.14, "r²SCAN, half a hole": -0.2}, {"member": "cell 4, site 70, O 108 (Ga2Zn)", "note": "Its form leaves a lasting rearrangement of the film."}, {"member": "cell 4, site 91, O 89 (InGaZn2)", "note": "Its form is shallow in r²SCAN, and may ionise in a larger cell.", "r²SCAN, whole hole": -0.09, "r²SCAN, half a hole": -0.23}, {"note": "Its form is shallow in r²SCAN, and may ionise in a larger cell.", "r²SCAN, whole hole": -0.38, "r²SCAN, half a hole": -0.53, "LAK, whole hole": -0.39}, {"r²SCAN, half a hole": 0.03, "LAK, whole hole": 0.14}, {"member": "cell 5, site 107, O 122 (GaZn2)", "r²SCAN, whole hole": 0.01, "r²SCAN, half a hole": 0.08, "LAK, whole hole": 0.0}, {"member": "cell 5, site 132, O 82 (InGaZn2)", "r²SCAN, half a hole": -0.28}, {"r²SCAN, half a hole": -0.2}, {"member": "cell 6, site 124, O 99 (InGaZn2)", "r²SCAN, whole hole": -0.11, "LAK, whole hole": -0.09}, {"member": "cell 6, site 73, O 97 (GaZn2)", "r²SCAN, half a hole": -0.22}, {"note": "Its form is shallow in r²SCAN, and may ionise in a larger cell.", "r²SCAN, whole hole": 0.03, "LAK, whole hole": 0.02}, {"member": "cell 7, site 102, O 82 (Zn4)", "r²SCAN, whole hole": -0.2, "r²SCAN, half a hole": -0.31}, {"r²SCAN, whole hole": -0.1, "r²SCAN, half a hole": -0.2}, {"member": "cell 7, site 73, O 135 (GaZn3)", "r²SCAN, whole hole": -0.1, "LAK, whole hole": -0.1}, {"member": "cell 7, site 91, O 111 (GaZn3)", "r²SCAN, half a hole": 0.09}, {"LAK, whole hole": -0.1}, {"note": "Its form leaves a lasting rearrangement of the film.", "r²SCAN, whole hole": -0.1, "LAK, whole hole": -0.07}, {"member": "cell 8, site 132, O 97 (InGaZn2)", "r²SCAN, whole hole": -0.03, "r²SCAN, half a hole": -0.11, "LAK, whole hole": -0.02}, {"member": "cell 8, site 78, O 83 (GaZn3)", "LAK, whole hole": 0.2}]}, {"quantity": "the edge of the most changed O within 4 Å at charge +2, in eV", "methods_and_checks": ["Plane-wave PAW DFT in VASP 6.6.1, with the potentials In_d, Ga_d_GW, Zn, O and H, at 450 eV, in a periodic amorphous cell of about 72 metal atoms, made self-consistent at the one k-point (¼, ¼, ¼). Each run begins with a rough one in PBEsol, which in a charged cell gives a BRMIX warning, as it starts from neutral atoms. Every run is a single point at a structure that r²SCAN relaxed in our DFT code, in a cell that a learned potential had quenched. A defect's structure is a minimum from a search about one site. It needn't be the lowest there, nor its charge the stable one. Its O are matched to the perfect film's by the least movement, which also names any vacant site, and a distance from the defect is from the nearest of that site and its H. The O K edge is the absorption of X-rays by one O's 1s electron, in the dipole approximation, as the mean of three polarisations. The cell is made self-consistent, without spin, with a whole 1s electron or half of one taken from that O and from the cell, in the meta-GGA r²SCAN or LAK. With that density held, the empty levels are found at four special k-points. A line's energy is its level, plus the cost in total energy of the whole hole in the same functional, plus one constant for each method, which puts crystalline ZnO's highest peak at 537.6 eV, the median of seven published spectra, which span 1.1 eV. Lines are Gaussians, 1 eV wide at half height, and there are no vibrations or excitations of a second electron. Everything is for 528 to 548 eV. The edge is where the cross-section first reaches 0.25 Mb, the mean energy is weighted by it, and a peak is a maximum that stands out by 3% of the highest. An initial-state shift is the depth of r²SCAN's 1s level with no hole, less the mean in the perfect cell. For that, the levels of the half of the atoms that lie furthest from the defect are aligned with the perfect cell's. The O is the hydroxyl's, or at a vacancy the one within 4 Å whose level the vacancy changes most, up or down. It's compared with the O at the same site of the perfect film. A film's spectrum would be the mean over all its O. The initial-state shifts aren't corrected for the charged defect's periodic images or background. In, Ga and Zn count as bonded to O within 2.65, 2.35 and 2.5 Å, and to H within 2.45, 2.2 and 2.25, and H to O within 1.3. At three sites in r²SCAN with a whole hole, a 3×3×3 mesh in place of the four k-points changed the cross-section by 1% on average, and moved the edge and peaks by at most 0.1 eV, though a faint peak can come or go. No larger cell was tried, and no second code has repeated a spectrum. Six measured peaks of crystalline β-Ga₂O₃, In₂O₃ and Mg(OH)₂ were compared with our nearest ones. On the scale that we had fixed beforehand, from the highest peaks of ZnO and MgO, r²SCAN's with a whole hole were 1.0 eV off on average, or 30% of the peaks' spacing, which misses our bar of 15%. That matched different peaks of MgO, so after seeing the spectra we set the scale here on ZnO alone. On it the miss is 0.5 eV (15%) with a whole hole in either functional, which is no fresh test. Half a hole does as well on the oxides, but gives no separate first peak in the hydroxide. The heights weren't checked, and we found no measured spectrum of a film like these or of a defect."], "members": [{"member": "cell 1, site 138, O 86 (InGaZn)", "note": "Its form lies over another that a wider search found at its site.", "r²SCAN, whole hole": 530.95, "r²SCAN, half a hole": 531.03, "LAK, whole hole": 530.78}, {"member": "cell 1, site 138, from a later search, O 79 (Zn4)", "note": "Its form leaves a lasting rearrangement of the film.", "r²SCAN, whole hole": 532.16, "r²SCAN, half a hole": 531.95, "LAK, whole hole": 531.96}, {"member": "cell 1, site 139, O 87 (Ga2Zn)", "r²SCAN, whole hole": 531.97, "r²SCAN, half a hole": 531.93, "LAK, whole hole": 531.8}, {"member": "cell 1, site 88, O 132 (InZn2)", "note": "Its form leaves a lasting rearrangement of the film.", "r²SCAN, whole hole": 531.34, "r²SCAN, half a hole": 531.02, "LAK, whole hole": 531.25}, {"member": "cell 1, site 99, O 96 (GaZn3)", "r²SCAN, whole hole": 532.18, "LAK, whole hole": 532.03}, {"member": "cell 2, site 124, O 122 (GaZn2)", "note": "Its form leaves a lasting rearrangement of the film. Its form lies over another that a wider search found at its site.", "r²SCAN, whole hole": 531.95, "r²SCAN, half a hole": 532.02, "LAK, whole hole": 531.76}, {"member": "cell 2, site 124, from a later search, O 130 (InZn3)", "note": "Its form lies over another that a wider search found at its site.", "r²SCAN, whole hole": 532.19, "r²SCAN, half a hole": 531.99, "LAK, whole hole": 532.03}, {"member": "cell 2, site 127, O 119 (Ga2Zn)", "r²SCAN, whole hole": 532.28, "r²SCAN, half a hole": 532.28, "LAK, whole hole": 532.14}, {"note": "Its form leaves a lasting rearrangement of the film. Its form relaxes to another structure in HSE06."}, {"member": "cell 2, site 80, O 84 (InGaZn)", "r²SCAN, whole hole": 532.26, "r²SCAN, half a hole": 532.21, "LAK, whole hole": 532.2}, {"note": "Its form leaves a lasting rearrangement of the film.", "r²SCAN, whole hole": 532.54, "r²SCAN, half a hole": 532.44, "LAK, whole hole": 532.43}, {"r²SCAN, half a hole": 532.21}, {"member": "cell 3, site 127, O 139 (InGaZn2)", "r²SCAN, whole hole": 531.83, "r²SCAN, half a hole": 531.64, "LAK, whole hole": 531.69}, {"member": "cell 3, site 132, O 122 (Ga2Zn)", "note": "Its form leaves a lasting rearrangement of the film.", "r²SCAN, whole hole": 532.45, "r²SCAN, half a hole": 532.61, "LAK, whole hole": 532.37}, {"member": "cell 4, site 107, O 84 (InGaZn)", "note": "Its form leaves a lasting rearrangement of the film.", "r²SCAN, whole hole": 531.8, "r²SCAN, half a hole": 531.58, "LAK, whole hole": 531.67}, {"member": "cell 4, site 108, O 73 (GaZn2)", "note": "Its form lies over another that a wider search found at its site.", "r²SCAN, whole hole": 531.89, "r²SCAN, half a hole": 531.95, "LAK, whole hole": 531.79}, {"member": "cell 4, site 108, from a later search, O 103 (Zn4)", "r²SCAN, whole hole": 532.29, "r²SCAN, half a hole": 532.12, "LAK, whole hole": 532.05}, {"member": "cell 4, site 70, O 78 (Zn3)", "note": "Its form lies over another that a wider search found at its site.", "r²SCAN, whole hole": 531.27, "r²SCAN, half a hole": 531.02, "LAK, whole hole": 531.07}, {"member": "cell 4, site 70, from a later search, O 148 (GaZn3)", "note": "Its form leaves a lasting rearrangement of the film.", "r²SCAN, whole hole": 532.63, "r²SCAN, half a hole": 532.46, "LAK, whole hole": 532.48}, {"member": "cell 4, site 91, O 111 (InGaZn2)", "note": "Its form leaves a lasting rearrangement of the film.", "r²SCAN, whole hole": 532.48, "r²SCAN, half a hole": 532.49, "LAK, whole hole": 532.43}, {"note": "Its form leaves a lasting rearrangement of the film. Its form lies over another that a wider search found at its site."}, {"note": "Its form lies over another that a wider search found at its site."}, {"note": "Its form leaves a lasting rearrangement of the film.", "r²SCAN, whole hole": 532.26, "r²SCAN, half a hole": 532.23}, {"member": "cell 5, site 132, O 82 (InGaZn2)", "r²SCAN, whole hole": 532.36, "r²SCAN, half a hole": 532.22, "LAK, whole hole": 532.27}, {"note": "Its form leaves a lasting rearrangement of the film. Its form lies over another that a wider search found at its site.", "r²SCAN, whole hole": 531.67, "r²SCAN, half a hole": 531.48, "LAK, whole hole": 531.61}, {"note": "Its form leaves a lasting rearrangement of the film.", "r²SCAN, whole hole": 532.74, "r²SCAN, half a hole": 532.77, "LAK, whole hole": 532.73}, {"member": "cell 6, site 124, O 121 (GaZn2)", "note": "Its form leaves a lasting rearrangement of the film.", "r²SCAN, whole hole": 531.87, "r²SCAN, half a hole": 531.69, "LAK, whole hole": 531.74}, {"member": "cell 6, site 73, O 97 (Ga2Zn2)", "note": "Its form leaves a lasting rearrangement of the film.", "r²SCAN, whole hole": 532.46, "r²SCAN, half a hole": 532.35, "LAK, whole hole": 532.3}, {"member": "cell 6, site 96, O 93 (In2Zn)", "note": "Its form leaves a lasting rearrangement of the film.", "r²SCAN, whole hole": 531.3, "r²SCAN, half a hole": 531.11, "LAK, whole hole": 531.17}, {"member": "cell 7, site 102, O 82 (Zn4)", "note": "Its form lies over another that a wider search found at its site.", "r²SCAN, whole hole": 531.93, "r²SCAN, half a hole": 531.79, "LAK, whole hole": 531.7}, {"note": "Its form lies over another that a wider search found at its site."}, {"member": "cell 7, site 73, O 138 (GaZn3)", "note": "Its form leaves a lasting rearrangement of the film.", "r²SCAN, whole hole": 532.54, "r²SCAN, half a hole": 532.4, "LAK, whole hole": 532.33}, {"member": "cell 7, site 91, O 145 (GaZn3)", "r²SCAN, whole hole": 532.22, "r²SCAN, half a hole": 532.03, "LAK, whole hole": 532.03}, {"note": "Its form leaves a lasting rearrangement of the film.", "r²SCAN, whole hole": 532.45, "r²SCAN, half a hole": 532.34, "LAK, whole hole": 532.36}, {"note": "Its form leaves a lasting rearrangement of the film.", "r²SCAN, half a hole": 531.24, "LAK, whole hole": 531.36}, {"member": "cell 8, site 132, O 97 (InGaZn2)", "note": "Its form leaves a lasting rearrangement of the film.", "r²SCAN, whole hole": 532.72, "r²SCAN, half a hole": 532.63, "LAK, whole hole": 532.59}, {"member": "cell 8, site 78, O 87 (Ga2Zn2)", "r²SCAN, whole hole": 532.57, "r²SCAN, half a hole": 532.44, "LAK, whole hole": 532.43}]}, {"quantity": "the mean energy of the most changed O within 4 Å at charge +2, in eV", "methods_and_checks": ["Plane-wave PAW DFT in VASP 6.6.1, with the potentials In_d, Ga_d_GW, Zn, O and H, at 450 eV, in a periodic amorphous cell of about 72 metal atoms, made self-consistent at the one k-point (¼, ¼, ¼). Each run begins with a rough one in PBEsol, which in a charged cell gives a BRMIX warning, as it starts from neutral atoms. Every run is a single point at a structure that r²SCAN relaxed in our DFT code, in a cell that a learned potential had quenched. A defect's structure is a minimum from a search about one site. It needn't be the lowest there, nor its charge the stable one. Its O are matched to the perfect film's by the least movement, which also names any vacant site, and a distance from the defect is from the nearest of that site and its H. The O K edge is the absorption of X-rays by one O's 1s electron, in the dipole approximation, as the mean of three polarisations. The cell is made self-consistent, without spin, with a whole 1s electron or half of one taken from that O and from the cell, in the meta-GGA r²SCAN or LAK. With that density held, the empty levels are found at four special k-points. A line's energy is its level, plus the cost in total energy of the whole hole in the same functional, plus one constant for each method, which puts crystalline ZnO's highest peak at 537.6 eV, the median of seven published spectra, which span 1.1 eV. Lines are Gaussians, 1 eV wide at half height, and there are no vibrations or excitations of a second electron. Everything is for 528 to 548 eV. The edge is where the cross-section first reaches 0.25 Mb, the mean energy is weighted by it, and a peak is a maximum that stands out by 3% of the highest. An initial-state shift is the depth of r²SCAN's 1s level with no hole, less the mean in the perfect cell. For that, the levels of the half of the atoms that lie furthest from the defect are aligned with the perfect cell's. The O is the hydroxyl's, or at a vacancy the one within 4 Å whose level the vacancy changes most, up or down. It's compared with the O at the same site of the perfect film. A film's spectrum would be the mean over all its O. The initial-state shifts aren't corrected for the charged defect's periodic images or background. In, Ga and Zn count as bonded to O within 2.65, 2.35 and 2.5 Å, and to H within 2.45, 2.2 and 2.25, and H to O within 1.3. At three sites in r²SCAN with a whole hole, a 3×3×3 mesh in place of the four k-points changed the cross-section by 1% on average, and moved the edge and peaks by at most 0.1 eV, though a faint peak can come or go. No larger cell was tried, and no second code has repeated a spectrum. Six measured peaks of crystalline β-Ga₂O₃, In₂O₃ and Mg(OH)₂ were compared with our nearest ones. On the scale that we had fixed beforehand, from the highest peaks of ZnO and MgO, r²SCAN's with a whole hole were 1.0 eV off on average, or 30% of the peaks' spacing, which misses our bar of 15%. That matched different peaks of MgO, so after seeing the spectra we set the scale here on ZnO alone. On it the miss is 0.5 eV (15%) with a whole hole in either functional, which is no fresh test. Half a hole does as well on the oxides, but gives no separate first peak in the hydroxide. The heights weren't checked, and we found no measured spectrum of a film like these or of a defect."], "members": [{"member": "cell 1, site 138, O 86 (InGaZn)", "note": "Its form lies over another that a wider search found at its site.", "r²SCAN, whole hole": 538.41, "r²SCAN, half a hole": 538.58, "LAK, whole hole": 538.37}, {"member": "cell 1, site 138, from a later search, O 79 (Zn4)", "note": "Its form leaves a lasting rearrangement of the film.", "r²SCAN, whole hole": 538.34, "r²SCAN, half a hole": 538.62, "LAK, whole hole": 538.25}, {"member": "cell 1, site 139, O 87 (Ga2Zn)", "r²SCAN, whole hole": 538.75, "r²SCAN, half a hole": 539.12, "LAK, whole hole": 538.69}, {"member": "cell 1, site 88, O 132 (InZn2)", "note": "Its form leaves a lasting rearrangement of the film.", "r²SCAN, whole hole": 538.42, "LAK, whole hole": 538.32}, {"member": "cell 1, site 99, O 96 (GaZn3)", "r²SCAN, whole hole": 538.58, "r²SCAN, half a hole": 538.88, "LAK, whole hole": 538.52}, {"member": "cell 2, site 124, O 122 (GaZn2)", "note": "Its form leaves a lasting rearrangement of the film. Its form lies over another that a wider search found at its site.", "r²SCAN, whole hole": 538.99, "r²SCAN, half a hole": 539.35, "LAK, whole hole": 538.89}, {"member": "cell 2, site 124, from a later search, O 130 (InZn3)", "note": "Its form lies over another that a wider search found at its site.", "r²SCAN, whole hole": 538.69, "r²SCAN, half a hole": 539.03, "LAK, whole hole": 538.62}, {"member": "cell 2, site 127, O 119 (Ga2Zn)", "r²SCAN, whole hole": 538.67, "r²SCAN, half a hole": 539.07, "LAK, whole hole": 538.64}, {"note": "Its form leaves a lasting rearrangement of the film. Its form relaxes to another structure in HSE06."}, {"member": "cell 2, site 80, O 84 (InGaZn)", "r²SCAN, whole hole": 538.48, "r²SCAN, half a hole": 538.78, "LAK, whole hole": 538.39}, {"note": "Its form leaves a lasting rearrangement of the film.", "r²SCAN, whole hole": 538.4, "r²SCAN, half a hole": 538.73, "LAK, whole hole": 538.34}, {"r²SCAN, whole hole": 538.91, "r²SCAN, half a hole": 539.12, "LAK, whole hole": 538.82}, {"member": "cell 3, site 127, O 139 (InGaZn2)", "r²SCAN, whole hole": 538.16, "r²SCAN, half a hole": 538.35, "LAK, whole hole": 538.09}, {"member": "cell 3, site 132, O 122 (Ga2Zn)", "note": "Its form leaves a lasting rearrangement of the film.", "r²SCAN, whole hole": 538.56, "r²SCAN, half a hole": 539.02, "LAK, whole hole": 538.49}, {"member": "cell 4, site 107, O 84 (InGaZn)", "note": "Its form leaves a lasting rearrangement of the film.", "r²SCAN, half a hole": 538.81, "LAK, whole hole": 538.51}, {"member": "cell 4, site 108, O 73 (GaZn2)", "note": "Its form lies over another that a wider search found at its site.", "r²SCAN, whole hole": 538.33, "LAK, whole hole": 538.28}, {"member": "cell 4, site 108, from a later search, O 103 (Zn4)", "r²SCAN, whole hole": 538.73, "r²SCAN, half a hole": 539.0}, {"member": "cell 4, site 70, O 78 (Zn3)", "note": "Its form lies over another that a wider search found at its site.", "r²SCAN, half a hole": 539.28, "LAK, whole hole": 538.97}, {"member": "cell 4, site 70, from a later search, O 148 (GaZn3)", "note": "Its form leaves a lasting rearrangement of the film.", "r²SCAN, whole hole": 538.47, "r²SCAN, half a hole": 538.75, "LAK, whole hole": 538.39}, {"member": "cell 4, site 91, O 111 (InGaZn2)", "note": "Its form leaves a lasting rearrangement of the film.", "r²SCAN, half a hole": 538.97}, {"note": "Its form leaves a lasting rearrangement of the film. Its form lies over another that a wider search found at its site."}, {"note": "Its form lies over another that a wider search found at its site."}, {"note": "Its form leaves a lasting rearrangement of the film.", "r²SCAN, whole hole": 538.7, "r²SCAN, half a hole": 538.9}, {"member": "cell 5, site 132, O 82 (InGaZn2)", "r²SCAN, whole hole": 538.46, "r²SCAN, half a hole": 538.76, "LAK, whole hole": 538.43}, {"note": "Its form leaves a lasting rearrangement of the film. Its form lies over another that a wider search found at its site.", "r²SCAN, half a hole": 538.79, "LAK, whole hole": 538.55}, {"note": "Its form leaves a lasting rearrangement of the film.", "r²SCAN, whole hole": 538.46, "r²SCAN, half a hole": 538.81, "LAK, whole hole": 538.45}, {"member": "cell 6, site 124, O 121 (GaZn2)", "note": "Its form leaves a lasting rearrangement of the film.", "r²SCAN, whole hole": 539.0, "r²SCAN, half a hole": 539.32, "LAK, whole hole": 538.94}, {"member": "cell 6, site 73, O 97 (Ga2Zn2)", "note": "Its form leaves a lasting rearrangement of the film.", "r²SCAN, whole hole": 538.49, "r²SCAN, half a hole": 538.79, "LAK, whole hole": 538.45}, {"member": "cell 6, site 96, O 93 (In2Zn)", "note": "Its form leaves a lasting rearrangement of the film.", "r²SCAN, half a hole": 538.59, "LAK, whole hole": 538.45}, {"member": "cell 7, site 102, O 82 (Zn4)", "note": "Its form lies over another that a wider search found at its site."}, {"note": "Its form lies over another that a wider search found at its site."}, {"member": "cell 7, site 73, O 138 (GaZn3)", "note": "Its form leaves a lasting rearrangement of the film.", "r²SCAN, whole hole": 538.69, "r²SCAN, half a hole": 539.03}, {"member": "cell 7, site 91, O 145 (GaZn3)", "r²SCAN, whole hole": 538.45, "r²SCAN, half a hole": 538.71, "LAK, whole hole": 538.38}, {"note": "Its form leaves a lasting rearrangement of the film.", "r²SCAN, whole hole": 538.13, "r²SCAN, half a hole": 538.49, "LAK, whole hole": 538.09}, {"note": "Its form leaves a lasting rearrangement of the film.", "r²SCAN, whole hole": 538.47, "r²SCAN, half a hole": 538.56, "LAK, whole hole": 538.4}, {"member": "cell 8, site 132, O 97 (InGaZn2)", "note": "Its form leaves a lasting rearrangement of the film.", "LAK, whole hole": 538.54}, {"member": "cell 8, site 78, O 87 (Ga2Zn2)", "r²SCAN, whole hole": 538.28, "r²SCAN, half a hole": 538.56, "LAK, whole hole": 538.23}]}, {"quantity": "the change from the perfect film in the edge of the most changed O within 4 Å at charge +2, in eV", "methods_and_checks": ["Plane-wave PAW DFT in VASP 6.6.1, with the potentials In_d, Ga_d_GW, Zn, O and H, at 450 eV, in a periodic amorphous cell of about 72 metal atoms, made self-consistent at the one k-point (¼, ¼, ¼). Each run begins with a rough one in PBEsol, which in a charged cell gives a BRMIX warning, as it starts from neutral atoms. Every run is a single point at a structure that r²SCAN relaxed in our DFT code, in a cell that a learned potential had quenched. A defect's structure is a minimum from a search about one site. It needn't be the lowest there, nor its charge the stable one. Its O are matched to the perfect film's by the least movement, which also names any vacant site, and a distance from the defect is from the nearest of that site and its H. The O K edge is the absorption of X-rays by one O's 1s electron, in the dipole approximation, as the mean of three polarisations. The cell is made self-consistent, without spin, with a whole 1s electron or half of one taken from that O and from the cell, in the meta-GGA r²SCAN or LAK. With that density held, the empty levels are found at four special k-points. A line's energy is its level, plus the cost in total energy of the whole hole in the same functional, plus one constant for each method, which puts crystalline ZnO's highest peak at 537.6 eV, the median of seven published spectra, which span 1.1 eV. Lines are Gaussians, 1 eV wide at half height, and there are no vibrations or excitations of a second electron. Everything is for 528 to 548 eV. The edge is where the cross-section first reaches 0.25 Mb, the mean energy is weighted by it, and a peak is a maximum that stands out by 3% of the highest. An initial-state shift is the depth of r²SCAN's 1s level with no hole, less the mean in the perfect cell. For that, the levels of the half of the atoms that lie furthest from the defect are aligned with the perfect cell's. The O is the hydroxyl's, or at a vacancy the one within 4 Å whose level the vacancy changes most, up or down. It's compared with the O at the same site of the perfect film. A film's spectrum would be the mean over all its O. The initial-state shifts aren't corrected for the charged defect's periodic images or background. In, Ga and Zn count as bonded to O within 2.65, 2.35 and 2.5 Å, and to H within 2.45, 2.2 and 2.25, and H to O within 1.3. At three sites in r²SCAN with a whole hole, a 3×3×3 mesh in place of the four k-points changed the cross-section by 1% on average, and moved the edge and peaks by at most 0.1 eV, though a faint peak can come or go. No larger cell was tried, and no second code has repeated a spectrum. Six measured peaks of crystalline β-Ga₂O₃, In₂O₃ and Mg(OH)₂ were compared with our nearest ones. On the scale that we had fixed beforehand, from the highest peaks of ZnO and MgO, r²SCAN's with a whole hole were 1.0 eV off on average, or 30% of the peaks' spacing, which misses our bar of 15%. That matched different peaks of MgO, so after seeing the spectra we set the scale here on ZnO alone. On it the miss is 0.5 eV (15%) with a whole hole in either functional, which is no fresh test. Half a hole does as well on the oxides, but gives no separate first peak in the hydroxide. The heights weren't checked, and we found no measured spectrum of a film like these or of a defect."], "members": [{"member": "cell 1, site 138, O 86 (InGaZn)", "note": "Its form lies over another that a wider search found at its site.", "r²SCAN, whole hole": -0.41, "r²SCAN, half a hole": -0.26, "LAK, whole hole": -0.51}, {"member": "cell 1, site 138, from a later search, O 79 (Zn4)", "note": "Its form leaves a lasting rearrangement of the film.", "LAK, whole hole": 0.08}, {"member": "cell 1, site 139, O 87 (Ga2Zn)", "r²SCAN, whole hole": 0.35, "r²SCAN, half a hole": 0.51, "LAK, whole hole": 0.28}, {"member": "cell 1, site 88, O 132 (InZn2)", "note": "Its form leaves a lasting rearrangement of the film.", "r²SCAN, whole hole": -0.93, "r²SCAN, half a hole": -0.93, "LAK, whole hole": -0.92}, {"member": "cell 1, site 99, O 96 (GaZn3)", "r²SCAN, whole hole": -0.37, "r²SCAN, half a hole": -0.59, "LAK, whole hole": -0.42}, {"member": "cell 2, site 124, O 122 (GaZn2)", "note": "Its form leaves a lasting rearrangement of the film. Its form lies over another that a wider search found at its site.", "r²SCAN, whole hole": -0.52, "r²SCAN, half a hole": -0.36, "LAK, whole hole": -0.55}, {"member": "cell 2, site 124, from a later search, O 130 (InZn3)", "note": "Its form lies over another that a wider search found at its site.", "r²SCAN, half a hole": -0.22}, {"member": "cell 2, site 127, O 119 (Ga2Zn)", "r²SCAN, whole hole": -0.22, "LAK, whole hole": -0.23}, {"note": "Its form leaves a lasting rearrangement of the film. Its form relaxes to another structure in HSE06.", "r²SCAN, half a hole": 0.06}, {"member": "cell 2, site 80, O 84 (InGaZn)", "r²SCAN, whole hole": 0.2, "r²SCAN, half a hole": 0.24}, {"note": "Its form leaves a lasting rearrangement of the film.", "r²SCAN, whole hole": 0.44, "r²SCAN, half a hole": 0.54, "LAK, whole hole": 0.37}, {"r²SCAN, whole hole": 0.2, "LAK, whole hole": 0.11}, {"member": "cell 3, site 127, O 139 (InGaZn2)", "r²SCAN, whole hole": -0.59, "r²SCAN, half a hole": -0.69, "LAK, whole hole": -0.64}, {"member": "cell 3, site 132, O 122 (Ga2Zn)", "note": "Its form leaves a lasting rearrangement of the film.", "r²SCAN, whole hole": -0.76, "r²SCAN, half a hole": -0.67, "LAK, whole hole": -0.79}, {"member": "cell 4, site 107, O 84 (InGaZn)", "note": "Its form leaves a lasting rearrangement of the film.", "r²SCAN, whole hole": -0.31, "r²SCAN, half a hole": -0.38, "LAK, whole hole": -0.36}, {"member": "cell 4, site 108, O 73 (GaZn2)", "note": "Its form lies over another that a wider search found at its site.", "r²SCAN, whole hole": -0.49, "r²SCAN, half a hole": -0.4, "LAK, whole hole": -0.46}, {"member": "cell 4, site 108, from a later search, O 103 (Zn4)", "r²SCAN, half a hole": -0.4}, {"member": "cell 4, site 70, O 78 (Zn3)", "note": "Its form lies over another that a wider search found at its site.", "r²SCAN, whole hole": -1.11, "r²SCAN, half a hole": -1.35, "LAK, whole hole": -1.2}, {"member": "cell 4, site 70, from a later search, O 148 (GaZn3)", "note": "Its form leaves a lasting rearrangement of the film.", "r²SCAN, whole hole": 0.26, "r²SCAN, half a hole": 0.27, "LAK, whole hole": 0.22}, {"member": "cell 4, site 91, O 111 (InGaZn2)", "note": "Its form leaves a lasting rearrangement of the film.", "r²SCAN, whole hole": 0.08, "LAK, whole hole": 0.03}, {"note": "Its form leaves a lasting rearrangement of the film. Its form lies over another that a wider search found at its site."}, {"note": "Its form lies over another that a wider search found at its site.", "r²SCAN, whole hole": -0.05}, {"note": "Its form leaves a lasting rearrangement of the film.", "r²SCAN, whole hole": 0.24, "LAK, whole hole": 0.26}, {"member": "cell 5, site 132, O 82 (InGaZn2)", "r²SCAN, whole hole": 0.04, "r²SCAN, half a hole": -0.01, "LAK, whole hole": 0.02}, {"note": "Its form leaves a lasting rearrangement of the film. Its form lies over another that a wider search found at its site.", "r²SCAN, whole hole": -1.17, "r²SCAN, half a hole": -1.28, "LAK, whole hole": -1.19}, {"note": "Its form leaves a lasting rearrangement of the film.", "r²SCAN, whole hole": 0.26, "r²SCAN, half a hole": 0.31, "LAK, whole hole": 0.25}, {"member": "cell 6, site 124, O 121 (GaZn2)", "note": "Its form leaves a lasting rearrangement of the film.", "r²SCAN, whole hole": -0.51, "r²SCAN, half a hole": -0.67, "LAK, whole hole": -0.53}, {"member": "cell 6, site 73, O 97 (Ga2Zn2)", "note": "Its form leaves a lasting rearrangement of the film.", "r²SCAN, whole hole": 0.3, "r²SCAN, half a hole": 0.06}, {"member": "cell 6, site 96, O 93 (In2Zn)", "note": "Its form leaves a lasting rearrangement of the film.", "r²SCAN, whole hole": -0.64, "r²SCAN, half a hole": -0.68, "LAK, whole hole": -0.69}, {"member": "cell 7, site 102, O 82 (Zn4)", "note": "Its form lies over another that a wider search found at its site.", "r²SCAN, half a hole": 0.24}, {"note": "Its form lies over another that a wider search found at its site.", "r²SCAN, half a hole": 0.07}, {"member": "cell 7, site 73, O 138 (GaZn3)", "note": "Its form leaves a lasting rearrangement of the film.", "r²SCAN, whole hole": 0.04, "r²SCAN, half a hole": 0.0, "LAK, whole hole": -0.09}, {"member": "cell 7, site 91, O 145 (GaZn3)", "r²SCAN, whole hole": 0.02, "r²SCAN, half a hole": -0.01, "LAK, whole hole": -0.06}, {"note": "Its form leaves a lasting rearrangement of the film.", "r²SCAN, half a hole": 0.0}, {"note": "Its form leaves a lasting rearrangement of the film.", "r²SCAN, whole hole": -0.1, "r²SCAN, half a hole": -0.26, "LAK, whole hole": -0.11}, {"member": "cell 8, site 132, O 97 (InGaZn2)", "note": "Its form leaves a lasting rearrangement of the film.", "r²SCAN, whole hole": 0.04, "r²SCAN, half a hole": 0.0, "LAK, whole hole": -0.02}, {"member": "cell 8, site 78, O 87 (Ga2Zn2)", "r²SCAN, whole hole": 0.3, "r²SCAN, half a hole": 0.28, "LAK, whole hole": 0.28}]}, {"quantity": "the change from the perfect film in the mean energy of the most changed O within 4 Å at charge +2, in eV", "methods_and_checks": ["Plane-wave PAW DFT in VASP 6.6.1, with the potentials In_d, Ga_d_GW, Zn, O and H, at 450 eV, in a periodic amorphous cell of about 72 metal atoms, made self-consistent at the one k-point (¼, ¼, ¼). Each run begins with a rough one in PBEsol, which in a charged cell gives a BRMIX warning, as it starts from neutral atoms. Every run is a single point at a structure that r²SCAN relaxed in our DFT code, in a cell that a learned potential had quenched. A defect's structure is a minimum from a search about one site. It needn't be the lowest there, nor its charge the stable one. Its O are matched to the perfect film's by the least movement, which also names any vacant site, and a distance from the defect is from the nearest of that site and its H. The O K edge is the absorption of X-rays by one O's 1s electron, in the dipole approximation, as the mean of three polarisations. The cell is made self-consistent, without spin, with a whole 1s electron or half of one taken from that O and from the cell, in the meta-GGA r²SCAN or LAK. With that density held, the empty levels are found at four special k-points. A line's energy is its level, plus the cost in total energy of the whole hole in the same functional, plus one constant for each method, which puts crystalline ZnO's highest peak at 537.6 eV, the median of seven published spectra, which span 1.1 eV. Lines are Gaussians, 1 eV wide at half height, and there are no vibrations or excitations of a second electron. Everything is for 528 to 548 eV. The edge is where the cross-section first reaches 0.25 Mb, the mean energy is weighted by it, and a peak is a maximum that stands out by 3% of the highest. An initial-state shift is the depth of r²SCAN's 1s level with no hole, less the mean in the perfect cell. For that, the levels of the half of the atoms that lie furthest from the defect are aligned with the perfect cell's. The O is the hydroxyl's, or at a vacancy the one within 4 Å whose level the vacancy changes most, up or down. It's compared with the O at the same site of the perfect film. A film's spectrum would be the mean over all its O. The initial-state shifts aren't corrected for the charged defect's periodic images or background. In, Ga and Zn count as bonded to O within 2.65, 2.35 and 2.5 Å, and to H within 2.45, 2.2 and 2.25, and H to O within 1.3. At three sites in r²SCAN with a whole hole, a 3×3×3 mesh in place of the four k-points changed the cross-section by 1% on average, and moved the edge and peaks by at most 0.1 eV, though a faint peak can come or go. No larger cell was tried, and no second code has repeated a spectrum. Six measured peaks of crystalline β-Ga₂O₃, In₂O₃ and Mg(OH)₂ were compared with our nearest ones. On the scale that we had fixed beforehand, from the highest peaks of ZnO and MgO, r²SCAN's with a whole hole were 1.0 eV off on average, or 30% of the peaks' spacing, which misses our bar of 15%. That matched different peaks of MgO, so after seeing the spectra we set the scale here on ZnO alone. On it the miss is 0.5 eV (15%) with a whole hole in either functional, which is no fresh test. Half a hole does as well on the oxides, but gives no separate first peak in the hydroxide. The heights weren't checked, and we found no measured spectrum of a film like these or of a defect."], "members": [{"member": "cell 1, site 138, O 86 (InGaZn)", "note": "Its form lies over another that a wider search found at its site.", "r²SCAN, whole hole": -0.05, "r²SCAN, half a hole": -0.1, "LAK, whole hole": -0.07}, {"member": "cell 1, site 138, from a later search, O 79 (Zn4)", "note": "Its form leaves a lasting rearrangement of the film.", "r²SCAN, whole hole": -0.09, "r²SCAN, half a hole": -0.08, "LAK, whole hole": -0.09}, {"member": "cell 1, site 139, O 87 (Ga2Zn)", "r²SCAN, half a hole": 0.23}, {"member": "cell 1, site 88, O 132 (InZn2)", "note": "Its form leaves a lasting rearrangement of the film.", "r²SCAN, whole hole": 0.3, "r²SCAN, half a hole": 0.27, "LAK, whole hole": 0.26}, {"member": "cell 1, site 99, O 96 (GaZn3)", "r²SCAN, whole hole": 0.07, "r²SCAN, half a hole": 0.03, "LAK, whole hole": 0.06}, {"member": "cell 2, site 124, O 122 (GaZn2)", "note": "Its form leaves a lasting rearrangement of the film. Its form lies over another that a wider search found at its site.", "r²SCAN, whole hole": 0.38, "LAK, whole hole": 0.31}, {"member": "cell 2, site 124, from a later search, O 130 (InZn3)", "note": "Its form lies over another that a wider search found at its site.", "r²SCAN, whole hole": -0.02, "r²SCAN, half a hole": -0.05, "LAK, whole hole": -0.04}, {"member": "cell 2, site 127, O 119 (Ga2Zn)", "r²SCAN, whole hole": -0.49, "r²SCAN, half a hole": -0.49, "LAK, whole hole": -0.49}, {"note": "Its form leaves a lasting rearrangement of the film. Its form relaxes to another structure in HSE06.", "r²SCAN, whole hole": -0.04, "r²SCAN, half a hole": -0.1, "LAK, whole hole": -0.05}, {"member": "cell 2, site 80, O 84 (InGaZn)", "r²SCAN, whole hole": -0.26, "r²SCAN, half a hole": -0.24, "LAK, whole hole": -0.27}, {"note": "Its form leaves a lasting rearrangement of the film.", "r²SCAN, half a hole": -0.27}, {"r²SCAN, whole hole": 0.2, "r²SCAN, half a hole": 0.09}, {"member": "cell 3, site 127, O 139 (InGaZn2)", "r²SCAN, half a hole": -0.22, "LAK, whole hole": -0.14}, {"member": "cell 3, site 132, O 122 (Ga2Zn)", "note": "Its form leaves a lasting rearrangement of the film.", "r²SCAN, half a hole": -0.14, "LAK, whole hole": -0.24}, {"member": "cell 4, site 107, O 84 (InGaZn)", "note": "Its form leaves a lasting rearrangement of the film.", "r²SCAN, whole hole": 0.3, "r²SCAN, half a hole": 0.38, "LAK, whole hole": 0.3}, {"member": "cell 4, site 108, O 73 (GaZn2)", "note": "Its form lies over another that a wider search found at its site.", "r²SCAN, whole hole": -0.41, "r²SCAN, half a hole": -0.4, "LAK, whole hole": -0.4}, {"member": "cell 4, site 108, from a later search, O 103 (Zn4)", "r²SCAN, half a hole": -0.23, "LAK, whole hole": -0.2}, {"member": "cell 4, site 70, O 78 (Zn3)", "note": "Its form lies over another that a wider search found at its site.", "r²SCAN, whole hole": 0.26, "r²SCAN, half a hole": 0.08}, {"member": "cell 4, site 70, from a later search, O 148 (GaZn3)", "note": "Its form leaves a lasting rearrangement of the film.", "r²SCAN, whole hole": -0.23, "r²SCAN, half a hole": -0.3, "LAK, whole hole": -0.27}, {"member": "cell 4, site 91, O 111 (InGaZn2)", "note": "Its form leaves a lasting rearrangement of the film.", "r²SCAN, half a hole": 0.25}, {"note": "Its form leaves a lasting rearrangement of the film. Its form lies over another that a wider search found at its site."}, {"note": "Its form lies over another that a wider search found at its site."}, {"note": "Its form leaves a lasting rearrangement of the film.", "r²SCAN, whole hole": -0.38, "r²SCAN, half a hole": -0.4, "LAK, whole hole": -0.37}, {"member": "cell 5, site 132, O 82 (InGaZn2)"}, {"note": "Its form leaves a lasting rearrangement of the film. Its form lies over another that a wider search found at its site.", "r²SCAN, half a hole": -0.39, "LAK, whole hole": -0.2}, {"note": "Its form leaves a lasting rearrangement of the film.", "r²SCAN, whole hole": -0.28, "r²SCAN, half a hole": -0.31, "LAK, whole hole": -0.3}, {"member": "cell 6, site 124, O 121 (GaZn2)", "note": "Its form leaves a lasting rearrangement of the film.", "r²SCAN, whole hole": 0.24, "r²SCAN, half a hole": 0.26, "LAK, whole hole": 0.26}, {"member": "cell 6, site 73, O 97 (Ga2Zn2)", "note": "Its form leaves a lasting rearrangement of the film.", "r²SCAN, whole hole": -0.23, "r²SCAN, half a hole": -0.28, "LAK, whole hole": -0.23}, {"member": "cell 6, site 96, O 93 (In2Zn)", "note": "Its form leaves a lasting rearrangement of the film.", "r²SCAN, whole hole": 0.42, "r²SCAN, half a hole": 0.34, "LAK, whole hole": 0.39}, {"member": "cell 7, site 102, O 82 (Zn4)", "note": "Its form lies over another that a wider search found at its site.", "r²SCAN, half a hole": -0.22}, {"note": "Its form lies over another that a wider search found at its site.", "r²SCAN, whole hole": 0.02, "r²SCAN, half a hole": 0.04, "LAK, whole hole": 0.03}, {"member": "cell 7, site 73, O 138 (GaZn3)", "note": "Its form leaves a lasting rearrangement of the film.", "r²SCAN, whole hole": -0.22, "r²SCAN, half a hole": -0.26, "LAK, whole hole": -0.25}, {"member": "cell 7, site 91, O 145 (GaZn3)", "r²SCAN, whole hole": -0.22, "r²SCAN, half a hole": -0.31, "LAK, whole hole": -0.24}, {"note": "Its form leaves a lasting rearrangement of the film.", "r²SCAN, whole hole": -0.78, "r²SCAN, half a hole": -0.76, "LAK, whole hole": -0.76}, {"note": "Its form leaves a lasting rearrangement of the film.", "r²SCAN, whole hole": 0.24, "LAK, whole hole": 0.24}, {"member": "cell 8, site 132, O 97 (InGaZn2)", "note": "Its form leaves a lasting rearrangement of the film.", "LAK, whole hole": -0.2}, {"member": "cell 8, site 78, O 87 (Ga2Zn2)", "r²SCAN, whole hole": -0.28, "LAK, whole hole": -0.25}]}]}